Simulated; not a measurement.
{"title": "SiCl₂(g) + Cl* → SiCl₃*, at a surface Si atom on Cl-covered Si(001)-2×1, strained by −1.5% in its plane", "sort": "insertion in a surface bond", "process": "epitaxy on Si from the vapour, or its doping, pretreatment or contamination", "equation": "SiCl₂(g) + Cl* → SiCl₃*", "surface": "Cl-covered Si(001)-2×1, strained by −1.5% in its plane: rows of dimers, eight to a cell. Each dangling bond bears Cl. The site is a surface Si atom. In the equation, * marks a group on the surface.", "molecules": ["dichlorosilylene"], "series": [{"series": "insertion in a surface bond, as the strain changes (reaction: SiCl₂(g) + Cl* → SiCl₃*; crystal: Si; face: (001)-2×1; cover of the other sites: Cl; at a surface Si atom)", "what_changes": "the strain", "here": "strained by −1.5% in its plane"}], "method": {"slab": "The slab has 7 atomic layers, and was built, before its strain, at the bulk's r²SCAN+rVV10 lattice constants. Its lowest two layers are held, as is the underside's ending of H. The top's reconstruction and cover were chosen, and weren't tested against others. For this record DFT relaxed all but the 64 held atoms of the slab's 160 (Si₁₁₂H₃₂Cl₁₆), in a periodic cell of 15.14 by 15.14 Å at 90° (2.29 nm²) that is 27.5 Å high.", "dft": "Plane-wave PAW DFT in our DFT code, with a cutoff of 510 eV (around which the plane waves fade out), the single k-point (0.25, 0.25), Gaussian smearing of 0.02 eV and a dipole correction. Each gas is one molecule in a box, at the same cutoff. Structures were converged on r²SCAN+rVV10's own forces, to 0.03 eV/Å unless a doubt says otherwise, by our optimiser, in which a learned potential only chooses the next point. Each energy is then a single point with a search for lower electronic states, magnetic ones included. The values in HSE06-D3(BJ), rev-vdW-DF2, RPBE and ωB97M-V are such single points on r²SCAN+rVV10's structures, and not those methods' own minima or saddles. RPBE has no dispersion term, so can put a state that dispersion binds, as it does a large adsorbed molecule, far too high.", "search": "Paths were searched with the potential PET-MAD (PET-MAD-S 1.6, learned from r²SCAN without spin), with D3(BJ) added. From 1 choice of reacting atoms it relaxed 96 poses with the bonds half made, tried to climb from 2 of them to saddles, and drove the bonds from 10 other starts, and found 10 paths, repeats included. One of the lowest paths was then tried in DFT. Each saddle has a negative curvature in DFT, and was followed down on both sides. A lower path, or another reaction altogether, may exist. Any barrier between the gas and the path's start wasn't searched for in DFT.", "clusters": "A value “on a cluster” is the slab's in ωB97M-V, plus the named method's less ωB97M-V's on H9Cl3Si5, which is cut from each structure around the reacting atoms, with H on its 9 cut bonds. A gas is its own cluster. Those runs are our DFT code's, all-electron and scalar-relativistic, with the functionals in x2c-TZVPPall with added diffuse functions, and with no counterpoise correction. CCSD(T) is on restricted Hartree–Fock orbitals, with a frozen core and frozen natural orbitals, in x2c-TZVPPall, and MP2 adds the step to x2c-QZVPPall with diffuse functions, without extrapolating. Whatever the cluster leaves out, such as most of a molecule's binding by dispersion, stays the hybrid's. As a test of the cut, the change from r²SCAN+rVV10 to ωB97M-V in the barrier differs by 0.00 eV between cluster and slab, or 0% of that value.", "zero_point_terms": "They are harmonic, from the vibrations of 8 atoms at and around the reacting bonds, with all the others held. Each is for r²SCAN+rVV10's own states, and needn't suit a method whose value is between others.", "warnings": "The optimiser's points go through the program's interface for dynamics, which can warn of a trajectory's energy whenever the search jumps to an unrelated structure. A real change of electronic state at a given structure shows against its single point, and is then listed as a doubt."}, "known_errors": ["This sort of step hasn't been checked against measurements. Where 17 of our saddles' energies from the gas were set against experiments, mostly for small molecules on silicon and metals, r²SCAN+rVV10 was off by 0.38 eV on average (70% of their mean size), and too low in 16. On the same structures the error was 0.30 eV (55%) in rev-vdW-DF2, 0.28 eV (51%) in RPBE.", "In 94 random steps of this kind, a second search with two to four times the tries found a path more than 0.1 eV lower, or one with no barrier, in 6, where barriers averaged 1.0 eV. Six slower ones hadn't ended, and neither search can find a mechanism that wasn't among its routes.", "On our structures, mostly of non-metals, VASP's single points repeated 133 of r²SCAN+rVV10's barriers to 0.008 eV on average (1% of their mean size), and 159 reaction energies to 0.012 eV (1%). A finer k-mesh moved such values by under 0.01 eV on average (under 1%), and by 0.17 eV at most.", "Energies are electronic ones, extrapolated to no smearing, with no zero-point, thermal or entropy terms and no spin–orbit coupling. They hold for this slab and coverage, and the slab's size wasn't varied for this case."], "reacting_bonds": {"site_and_mechanism": "the Si atom enters the Si–Cl bond", "bonds_to_form": ["Si161–Si11", "Si161–Cl159"], "bonds_to_break": ["Si11–Cl159"]}, "outcome": "One saddle was found on the path.", "values": [{"quantity": "barrier", "definition": "The energy of the saddle less that of the path's start.", "eV": {"r²SCAN+rVV10": 0.35, "CCSD(T) on a cluster": 0.59, "HSE06-D3(BJ)": 0.38, "rev-vdW-DF2": 0.41, "RPBE": 0.9, "ωB97M-V": 0.58}, "agreement": "The slab's 4 methods with dispersion span 0.23 eV, or 66% of r²SCAN+rVV10's value.", "zero_point_term_to_add_eV": {"r²SCAN+rVV10": 0.0}}, {"quantity": "saddle's energy from the gas", "definition": "The energy of the saddle less that of the reactants apart. It's negative where the saddle lies below the gas's level.", "eV": {"r²SCAN+rVV10": 0.07, "CCSD(T) on a cluster": 0.29, "HSE06-D3(BJ)": 0.0, "rev-vdW-DF2": 0.15, "RPBE": 1.06, "ωB97M-V": 0.26}, "agreement": "The slab's 4 methods with dispersion span 0.26 eV. RPBE, without dispersion, has the same sign as r²SCAN+rVV10.", "zero_point_term_to_add_eV": {"r²SCAN+rVV10": 0.02}}, {"quantity": "reverse barrier", "definition": "The energy of the saddle less that of the path's end.", "eV": {"r²SCAN+rVV10": 1.63, "CCSD(T) on a cluster": 1.81, "HSE06-D3(BJ)": 1.64, "rev-vdW-DF2": 1.35, "RPBE": 1.2, "ωB97M-V": 1.65}, "agreement": "The slab's 4 methods with dispersion span 0.30 eV, or 18% of r²SCAN+rVV10's value.", "zero_point_term_to_add_eV": {"r²SCAN+rVV10": -0.05}}, {"quantity": "largest rise", "definition": "Each method's own largest rise from one state to a later one, between the reactants and the products, among the states that it calculated. In r²SCAN+rVV10 it's from the path's start to the saddle.", "eV": {"r²SCAN+rVV10": 0.35, "CCSD(T) on a cluster": 0.59, "HSE06-D3(BJ)": 0.38, "rev-vdW-DF2": 0.41, "RPBE": 1.06, "ωB97M-V": 0.58}, "agreement": "The slab's 4 methods with dispersion span 0.23 eV, or 66% of r²SCAN+rVV10's value.", "zero_point_term_to_add_eV": {"r²SCAN+rVV10": 0.0}}, {"quantity": "adsorption energy", "definition": "The energy of the path's start less that of the reactants apart. It's negative where the gas binds, before it reacts. Only places near the reacting sites were searched.", "eV": {"r²SCAN+rVV10": -0.28, "CCSD(T) on a cluster": -0.3, "HSE06-D3(BJ)": -0.38, "rev-vdW-DF2": -0.26, "RPBE": 0.16, "ωB97M-V": -0.32}, "agreement": "The slab's 4 methods with dispersion agree on the sign, and span 0.12 eV, or 43% of r²SCAN+rVV10's value. RPBE, without dispersion, has the opposite sign to r²SCAN+rVV10.", "zero_point_term_to_add_eV": {"r²SCAN+rVV10": 0.01}}, {"quantity": "reaction energy", "definition": "The energy of the path's end less that of the reactants apart. It's negative where the step releases energy. The product is the minimum in which this path ends, and may not be the lowest.", "eV": {"r²SCAN+rVV10": -1.56, "CCSD(T) on a cluster": -1.52, "HSE06-D3(BJ)": -1.64, "rev-vdW-DF2": -1.2, "RPBE": -0.14, "ωB97M-V": -1.39}, "agreement": "The slab's 4 methods with dispersion agree on the sign, and span 0.44 eV, or 28% of r²SCAN+rVV10's value. RPBE, without dispersion, has the same sign as r²SCAN+rVV10.", "zero_point_term_to_add_eV": {"r²SCAN+rVV10": 0.07}}], "rate_constants": {"about": "log₁₀ of rates in s⁻¹ over one saddle at one site, by harmonic transition-state theory. Each takes its method's energies, and r²SCAN+rVV10's quantum vibrations of the atoms that the zero-point terms cover, with those under 50 cm⁻¹ raised to that. The spread is that of the methods with dispersion. It isn't the whole error, since tunnelling, other paths, anharmonic motion and the other atoms' entropy are left out. None is given where a barrier is too low for the theory, or from a molecule that the method binds by under 3kT. They haven't been checked against measurements, and aren't rates of growth or etching.", "tables": [{"of": "From the gas over the saddle. It's for a free site and an ideal gas at 1 Torr, and holds while adsorbed molecules mostly desorb again. None is given where they would mostly fill the site.", "rates": [{"celsius": 400, "log10_per_second": {"r²SCAN+rVV10": -0.1, "CCSD(T) on a cluster": -1.8, "HSE06-D3(BJ)": 0.4, "rev-vdW-DF2": -0.7, "RPBE": -7.5, "ωB97M-V": -1.5}, "spread_in_decades": 2.2}, {"celsius": 600, "log10_per_second": {"r²SCAN+rVV10": 0.2, "CCSD(T) on a cluster": -1.0, "HSE06-D3(BJ)": 0.6, "rev-vdW-DF2": -0.3, "RPBE": -5.5, "ωB97M-V": -0.8}, "spread_in_decades": 1.6}, {"celsius": 800, "log10_per_second": {"r²SCAN+rVV10": 0.5, "CCSD(T) on a cluster": -0.5, "HSE06-D3(BJ)": 0.8, "rev-vdW-DF2": 0.1, "RPBE": -4.2, "ωB97M-V": -0.4}, "spread_in_decades": 1.3}, {"celsius": 1000, "log10_per_second": {"r²SCAN+rVV10": 0.7, "CCSD(T) on a cluster": -0.2, "HSE06-D3(BJ)": 1.0, "rev-vdW-DF2": 0.4, "RPBE": -3.2, "ωB97M-V": -0.1}, "spread_in_decades": 1.2}]}, {"of": "From the path's start over the saddle. The molecule can desorb instead, so this doesn't rank gases by how readily they react.", "rates": [{"celsius": 400, "log10_per_second": {"r²SCAN+rVV10": 8.8, "CCSD(T) on a cluster": 7.1, "HSE06-D3(BJ)": 8.6, "rev-vdW-DF2": 8.3, "RPBE": null, "ωB97M-V": 7.1}, "spread_in_decades": 1.7}, {"celsius": 600, "log10_per_second": {"r²SCAN+rVV10": 9.4, "CCSD(T) on a cluster": 8.1, "HSE06-D3(BJ)": 9.3, "rev-vdW-DF2": 9.0, "RPBE": null, "ωB97M-V": 8.1}, "spread_in_decades": 1.3}, {"celsius": 800, "log10_per_second": {"r²SCAN+rVV10": null, "CCSD(T) on a cluster": 8.7, "HSE06-D3(BJ)": 9.7, "rev-vdW-DF2": null, "RPBE": null, "ωB97M-V": 8.7}}, {"celsius": 1000, "log10_per_second": {"r²SCAN+rVV10": null, "CCSD(T) on a cluster": null, "HSE06-D3(BJ)": 9.9, "rev-vdW-DF2": null, "RPBE": null, "ωB97M-V": null}}]}, {"of": "Backwards from the path's end over the saddle.", "rates": [{"celsius": 400, "log10_per_second": {"r²SCAN+rVV10": 1.5, "CCSD(T) on a cluster": 0.2, "HSE06-D3(BJ)": 1.5, "rev-vdW-DF2": 3.6, "RPBE": 4.8, "ωB97M-V": 1.4}, "spread_in_decades": 3.4}, {"celsius": 600, "log10_per_second": {"r²SCAN+rVV10": 4.3, "CCSD(T) on a cluster": 3.3, "HSE06-D3(BJ)": 4.3, "rev-vdW-DF2": 5.9, "RPBE": 6.8, "ωB97M-V": 4.2}, "spread_in_decades": 2.6}, {"celsius": 800, "log10_per_second": {"r²SCAN+rVV10": 6.1, "CCSD(T) on a cluster": 5.2, "HSE06-D3(BJ)": 6.0, "rev-vdW-DF2": 7.4, "RPBE": 8.1, "ωB97M-V": 6.0}, "spread_in_decades": 2.2}, {"celsius": 1000, "log10_per_second": {"r²SCAN+rVV10": 7.3, "CCSD(T) on a cluster": 6.5, "HSE06-D3(BJ)": 7.2, "rev-vdW-DF2": 8.3, "RPBE": 9.0, "ωB97M-V": 7.2}, "spread_in_decades": 1.8}]}]}, "states": {"about": "All of these are r²SCAN+rVV10's, unless a key names another method. An atom's number is its place in the cell, and a bonded neighbour is any atom within about 1.3 times the sum of the covalent radii, which at a saddle can be a mere contact. Energies count from the surface before the step, with any arriving gas far away. An imaginary wavenumber is from DFT's curvature along a direction that the optimiser's model gave, so its size is a lower limit. Bader's charges are left out where their basins were doubtful, and on a slab with covalent bonds between like atoms, where their signs can mislead. Löwdin's are on another scale, and are too positive by the electrons that their orbitals miss, as their mean shows. A slab's gap and edges are those of the whole thin slab at its k-points, surface states and underside included, so they aren't the material's own. Those points omit Γ, so they can overstate even the slab's gap, and serve only to compare states. Where a molecule has no bound empty level, its LUMO is a state of its box. The dipole is the whole cell's, and is positive where its positive end is on top.", "in_order": [{"state": "the surface before the step", "is": "a minimum", "lengths_Å": {"Si11–Cl159": 2.06}, "bonded_neighbours_Å": {"Si11": "Cl159 2.06, Si27 2.34, Si23 2.34, Si12 2.41", "Cl159": "Si11 2.06"}, "loewdin_charges_e": {"Si11": 0.37, "Cl159": -0.19, "mean of all atoms": 0.04}, "gap_eV": {"r²SCAN+rVV10": 1.74, "HSE06-D3(BJ)": 2.22}, "band_edges_from_the_vacuum_eV": {"r²SCAN+rVV10": {"highest_filled": -6.27, "lowest_empty": -4.53}, "HSE06-D3(BJ)": {"highest_filled": -6.62, "lowest_empty": -4.4}}, "dipole_e_Å": -1.13}, {"state": "the arriving gas", "is": "a molecule of SiCl₂", "bonded_neighbours_Å": {"Si161": "Cl162 2.08, Cl163 2.08"}, "loewdin_charges_e": {"Si161": 0.6, "mean of all atoms": 0.06}, "homo_lumo_gap_eV": {"r²SCAN+rVV10": 3.3, "HSE06-D3(BJ)": 4.12}}, {"state": "the path's start", "is": "a minimum", "energy_eV": -0.28, "lengths_Å": {"Si161–Si11": 4.67, "Si161–Cl159": 3.18, "Si11–Cl159": 2.07}, "bonded_neighbours_Å": {"Si11": "Cl159 2.07, Si23 2.34, Si27 2.34, Si12 2.41", "Cl159": "Si11 2.07", "Si161": "Cl163 2.09, Cl162 2.09"}, "loewdin_charges_e": {"Si11": 0.36, "Cl159": -0.17, "Si161": 0.55, "mean of all atoms": 0.04}, "gap_eV": {"r²SCAN+rVV10": 1.74, "HSE06-D3(BJ)": 2.22}, "dipole_e_Å": -1.35}, {"state": "the saddle", "is": "a saddle", "energy_eV": 0.07, "lengths_Å": {"Si161–Si11": 2.72, "Si161–Cl159": 2.47, "Si11–Cl159": 2.23}, "angles_deg": {"Cl159–Si11–Si161": 59, "Si11–Cl159–Si161": 71}, "imaginary_wavenumber_per_cm": 96, "bonded_neighbours_Å": {"Si11": "Cl159 2.23, Si27 2.35, Si23 2.37, Si12 2.45", "Cl159": "Si11 2.23, Si161 2.47", "Si161": "Cl162 2.07, Cl163 2.07, Cl159 2.47"}, "loewdin_charges_e": {"Si11": 0.27, "Cl159": -0.14, "Si161": 0.61, "mean of all atoms": 0.04}, "gap_eV": {"r²SCAN+rVV10": 1.68, "HSE06-D3(BJ)": 2.15}, "dipole_e_Å": -1.15}, {"state": "the path's end", "is": "a minimum", "energy_eV": -1.56, "lengths_Å": {"Si161–Si11": 2.36, "Si161–Cl159": 2.04, "Si11–Cl159": 3.46}, "bonded_neighbours_Å": {"Si11": "Si27 2.35, Si161 2.36, Si23 2.36, Si12 2.41", "Cl159": "Si161 2.04", "Si161": "Cl162 2.03, Cl163 2.03, Cl159 2.04, Si11 2.36"}, "loewdin_charges_e": {"Si11": -0.04, "Cl159": -0.2, "Si161": 0.93, "mean of all atoms": 0.04}, "gap_eV": {"r²SCAN+rVV10": 1.76, "HSE06-D3(BJ)": 2.24}, "dipole_e_Å": -1.08}]}, "structures": {"about": "Positions in Å of the reacting groups and the atoms that hold them, with the vacuum along +z. The slab is periodic in its plane, so two bonded atoms may be printed a cell apart. The minima and saddles are r²SCAN+rVV10's.", "the path's start": "Si11 8.26 7.57 15.06; Si12 10.67 7.57 15.08; Si23 7.65 5.67 13.84; Si27 7.65 9.47 13.84; Cl159 7.51 7.55 16.99; Si161 8.92 8.93 19.48; Cl162 6.96 9.29 20.10; Cl163 9.24 7.01 20.24", "the saddle": "Si11 8.27 7.60 15.18; Si12 10.71 7.55 15.07; Si23 7.69 5.72 13.85; Si27 7.66 9.47 13.88; Cl159 6.60 7.21 16.60; Si161 8.53 8.12 17.84; Cl162 7.54 9.09 19.37; Cl163 9.10 6.34 18.72", "the path's end": "Si11 8.30 7.59 15.18; Si12 10.71 7.59 15.08; Si23 7.67 5.68 13.94; Si27 7.65 9.46 13.91; Cl159 5.89 5.91 17.01; Si161 7.43 7.22 17.33; Cl162 6.64 8.77 18.38; Cl163 8.81 6.32 18.52"}, "run_times": ["relaxations with the learned potential PET-MAD and D3(BJ) (160 atoms): 39 s on 8 vCPUs (AMD EPYC).", "search for the step's paths with the learned potential PET-MAD and D3(BJ) (163 atoms): 1,991 s on 16 vCPUs (AMD EPYC).", "r²SCAN+rVV10 relaxation in our DFT code, with the learned potential PET-MAD choosing the steps, 2 runs (160 to 163 atoms): 51 to 56 s each on 16 vCPUs (AMD EPYC).", "r²SCAN+rVV10 single point in our DFT code, with a search for lower electronic states, 5 runs (160 to 163 atoms): 135 to 289 s each on 16 vCPUs (AMD EPYC, Intel Xeon).", "r²SCAN+rVV10 relaxation of a molecule in our DFT code, with the learned potential PET-MAD choosing the steps (3 atoms): 15 s on 8 vCPUs (AMD EPYC).", "r²SCAN+rVV10 single point of a molecule in our DFT code, with a search for lower electronic states (3 atoms): 24 s on 8 vCPUs (AMD EPYC).", "r²SCAN+rVV10 search for saddles and their ends in our DFT code, with the learned potential PET-MAD choosing the steps (163 atoms): 543 s on 16 vCPUs (AMD EPYC).", "rev-vdW-DF2 single point of a molecule in our DFT code, with a search for lower electronic states (3 atoms): 11 s on 8 vCPUs (AMD EPYC).", "RPBE single point of a molecule in our DFT code, with a search for lower electronic states (3 atoms): 6 s on 8 vCPUs (AMD EPYC).", "HSE06-D3(BJ) single point of a molecule in our DFT code, with a search for lower electronic states (3 atoms): 16 s on 8 vCPUs (AMD EPYC).", "ωB97M-V single point of a molecule in our DFT code, with a search for lower electronic states (3 atoms): 31 s on 8 vCPUs (AMD EPYC).", "rev-vdW-DF2 single point in our DFT code, with a search for lower electronic states (160 atoms): 62 s on 16 vCPUs (AMD EPYC).", "RPBE single point in our DFT code, with a search for lower electronic states (160 atoms): 49 s on 16 vCPUs (AMD EPYC).", "HSE06-D3(BJ) single point in our DFT code, with a search for lower electronic states (160 atoms): 24 s on one H100.", "ωB97M-V single point in our DFT code, with a search for lower electronic states (160 atoms): 77 s on one H200.", "rev-vdW-DF2 single points on 3 structures in our DFT code, with a search for lower electronic states (163 atoms): 386 s on 16 vCPUs (AMD EPYC).", "RPBE single points on 3 structures in our DFT code, with a search for lower electronic states (163 atoms): 240 s on 16 vCPUs (AMD EPYC).", "HSE06-D3(BJ) single points on 3 structures in our DFT code, with a search for lower electronic states (163 atoms): 61 s on one H200.", "ωB97M-V single points on 3 structures in our DFT code, with a search for lower electronic states (163 atoms): 218 s on one H200.", "r²SCAN+rVV10 force constants by finite differences in our DFT code, 4 runs (160 to 163 atoms): 534 to 1,443 s each on 16 vCPUs (AMD EPYC, Intel Xeon).", "r²SCAN+rVV10 force constants by finite differences in our DFT code (3 atoms): 42 s on 8 vCPUs (AMD EPYC).", "single points of a molecule or a capped cluster in HSE06-D3(BJ), ωB97M-V, r²SCAN+rVV10, in a triple-zeta basis, in our DFT code, 5 runs (3 to 17 atoms): 6 to 24 s each on 8 vCPUs (AMD EPYC, Intel Xeon).", "CCSD(T) of a molecule or a capped cluster in a triple-zeta basis, with MP2 in a quadruple-zeta one, in our DFT code, 2 runs (3 to 14 atoms): 19 to 60 s each on 8 vCPUs (Intel Xeon).", "CCSD(T) of a molecule or a capped cluster in a triple-zeta basis, with MP2 in a quadruple-zeta one, in our DFT code, 3 runs (17 atoms): 79 to 125 s each on 16 vCPUs (AMD EPYC)."]}